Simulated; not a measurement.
{"formula": "C4H9NO", "space_group": "P2_1/c", "property": "effective masses", "method": {"name": "r²SCAN+rVV10 without spin–orbit coupling or phonons, as the bare bands' conductivity masses, averaged over each edge's carriers at 300 K", "program": "The DFT code and BoltzTraP2 26.3.1"}, "notes": ["A carrier's mass is the harmonic mean over directions.", "The distance to the next band is the least at one k-point, among the states within 0.1 eV of the edge.", "A density-of-states mass gives the effective density of states at 300 K, and can lie under the conductivity mass where a band isn't parabolic.", "Values are capped at 50 mₑ. A heavier mass is only rough, and the interpolation's noise can make it far too light.", "Coordinates of k are in the reciprocal axes of the conventional cell.", "The remaining notes are on the crystal's structure and ground state.", "In a crystal of molecules, the gap in r²SCAN+rVV10 was typically 35 to 45% narrower than by G₀W₀ in our tests."], "caution": "Some of these results are doubtful; see the notes after them.", "structure": {"cell": {"a": 9.258, "b": 5.886, "c": 9.644, "beta": 115.22}, "sites": [["C", "4e", 0.0937, 0.1886, 0.3952], ["C", "4e", 0.2199, 0.1415, 0.9011], ["C", "4e", 0.2227, 0.5677, 0.4953], ["C", "4e", 0.3415, 0.7454, 0.498], ["H", "4e", -0.0263, 0.2383, 0.8424], ["H", "4e", 0.0948, 0.0387, 0.3292], ["H", "4e", 0.1153, 0.1318, 0.5104], ["H", "4e", 0.1049, 0.6497, 0.4454], ["H", "4e", 0.1983, 0.0882, 0.7852], ["H", "4e", 0.2452, 0.5207, 0.6126], ["H", "4e", 0.3375, 0.2218, 0.9504], ["H", "4e", 0.3917, 0.6641, 0.2191], ["H", "4e", 0.4921, 0.5103, 0.1284], ["O", "4e", 0.3662, 0.7176, 0.8826], ["N", "4e", 0.4156, 0.6364, 0.1268]], "relaxed_in": "r²SCAN+rVV10", "starting_structure": "a measured one from the Crystallography Open Database"}, "values": {"electron_mass_mₑ": 3.2, "electron_masses_by_direction_mₑ": {"at 15° from the normal to the bc plane": 1.9, "at 15° from c": 5.0, "along b": 5.3}, "electron_density_of_states_mass_mₑ": 3.9, "effective_density_of_conduction_states_at_300_K_per_cm3": 1.9e+20, "conduction_bottom_at": "zone-boundary point k = (0.5, 0, 0)", "distance_to_the_next_conduction_band_eV": 0.11, "hole_mass_mₑ": 26, "hole_masses_by_direction_mₑ": {"along b": 17, "at 4° from a": 22, "at 4° from the normal to the ab plane": "over 50"}, "hole_density_of_states_mass_mₑ": 19, "effective_density_of_valence_states_at_300_K_per_cm3": 2.1e+21, "valence_top_at": "zone-boundary point k = (0.5, 0.5, 0)", "distance_to_the_next_valence_band_eV": 0.0}, "ground_state": {"method": "r²SCAN+rVV10", "program": "dft", "energy_above_hull_meV_per_atom": 53, "magnetic_order": "none"}, "notes_on_the_results": {"notes": ["Holes, whose edge lies at the zone-boundary point k = (0.5, 0.5, 0): 16.9 mₑ along b, 22.0 at 4° from a and 76 at 4° from the normal to the ab plane, with a harmonic mean of 25.5. Their density-of-states mass, with all bands and valleys, is 19.4 mₑ. Two bands meet at the edge, to within 5 meV.", "HSE06 puts the valence top at zone-boundary point k = (0.5, 0.5, −0.5), so the holes' masses may differ from these.", "The remaining notes are on the crystal's structure and ground state.", "Its volume ends 9% smaller than in the measured structure from which it began. The calculation leaves out thermal and zero-point expansion."], "on_the_method": {"known_error": "We have no test on crystals of molecules or on bands as narrow as its electrons' and holes', whose masses depend strongly on the functional, and whose real carriers often hop as small polarons."}}, "run_times": {"this_property": ["r²SCAN+rVV10 single point with band energies, 7 runs (60 atoms, 24 k-points): from 8 s (bands at 19 k-points) to 44 s (bands at 320 k-points) on 16 vCPUs (AMD EPYC), summing to 2.5 min.", "BoltzTraP2, band interpolation and Boltzmann transport (60 atoms, 10 bands, 378 irreducible k-points): 17 s on 4 vCPUs (AMD EPYC).", "Together these used 41 vCPU-minutes."]}}